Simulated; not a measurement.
{"formula": "Na3InF6", "space_group": "R-3", "property": "relaxed structure and formation energy", "method": {"name": "r²SCAN", "program": "dft", "known_error": "On oxides and halides in our tests, it missed measured formation enthalpies by 0.07 eV per atom and volumes by 1% on average. Its competing phases and elements may have used any of our builds. Put on one zero, their energies agreed within 0.13 meV per atom in nine of ten, but about one magnetic run in fifty ended in another state."}, "notes": ["A learned potential took the relaxation's first steps, and DFT finished it. No distortion of lower symmetry was looked for, except any that an order of spins or orbitals brings, so the crystal may be unstable against one.", "The hull is built from a list of measured and predicted phases of these elements, in the same method. Most of those were relaxed by a learned potential and then loosely by DFT, which in a few left the potential's cell as it was.", "A label such as Na1 counts that element's sites, in the structure's order.", "The formation energy is relative to bcc Na, tetragonal In and F₂ molecules.", "The gap of a halide in r²SCAN is typically 25 to 35% too narrow, by our tests."], "structure": {"cell": {"a": 5.727, "c": 14.826}, "sites": [["Na", "3a", 0, 0, 0], ["Na", "6c", 0, 0, 0.2885], ["In", "3b", 0, 0, 0.5], ["F", "18f", 0.0352, 0.3956, 0.2536]], "relaxed_in": "r²SCAN", "before_relaxation": {"source": "a calculated one from the Open Quantum Materials Database", "space_group": "R-3", "cell": {"a": 5.62, "c": 14.497}, "sites": [["Na", "3a", 0, 0, 0], ["Na", "6c", 0, 0, 0.2858], ["In", "3b", 0, 0, 0.5], ["F", "18f", 0.0254, 0.39, 0.2536]]}}, "values": {"formation_energy_eV_per_atom": -2.936, "energy_above_hull_meV_per_atom": 9, "cohesive_energy_eV_per_atom": 4.03, "band_gap_eV": 6.23, "gap_is_direct": false, "least_direct_gap_eV": 6.31, "density_g_per_cm3": 3.52, "volume_Å3_per_atom": 14.04, "magnetic_order": "none", "dimensions_of_bonding": 3, "is_polar": false, "nearest_neighbours_Å": {"In–F": 2.08, "Na–F": 2.23}, "neighbours": {"Na1": "6 F at 2.29 Å [NaF₆ octahedron, angles 84 to 96°]", "Na2": "6 F (3 at 2.23 and 3 at 2.47 Å) [NaF₆ octahedron, uneven bonds, angles 70 to 115°]", "In": "6 F at 2.08 Å [InF₆ octahedron, angles 86 to 94°]", "F": "1 In at 2.08 Å and 3 Na (1 at 2.23, 1 at 2.29 and 1 at 2.47 Å)"}, "shortest_distances_of_other_pairs_Å": {"Na–In": 3.14, "Na–Na": 3.37}, "lowest_mixture_of_other_formulas": [{"formula": "NaInF4", "space_group": "P2_1", "share_of_atoms": 0.6, "formation_energy_eV_per_atom": -2.9, "structure_is_from": "our own calculations"}, {"formula": "NaF", "space_group": "Fm-3m", "share_of_atoms": 0.4, "formation_energy_eV_per_atom": -2.951, "structure_is_from": "the Materials Project"}], "energy_above_that_mixture_meV_per_atom": -16}, "notes_on_the_results": {"notes": ["Through its 6 F, Na1 shares edges with 6 Na, and corners with 6 In. Through its 6 F, Na2 shares a face with 1 In, edges with 6 Na, and corners with 3 In. Through its 6 F, In shares faces with 2 Na, and corners with 12 Na.", "The crystal lies 9 meV per atom above another structure of this formula, one from the Materials Project in space group P2_1/c. That structure has a formation energy of −2.945 eV per atom and 13.3 Å³ per atom, and is listed with 20 atoms in its primitive cell. On its own mesh of k-points, that structure's gap is 6.2 eV in r²SCAN.", "No moments survive from a start with parallel spins.", "The band gap is indirect, from the zone-boundary point k = (0.5, 0, 0.5) to Γ. The least direct gap lies at Γ. Here k is in the reciprocal axes of the conventional cell."]}, "run_times": {"relaxation_and_ground_state": ["The learned potential PET-MAD, first guess at the structure, which DFT may not use (10 atoms): 8 s on 4 vCPUs (Intel Xeon).", "r²SCAN single point, 2 runs (10 atoms): 9 s (4×4×4 k-mesh, spin-polarised) and 13 s (320 k-points) on 4 vCPUs (Intel Xeon).", "r²SCAN relaxation (10 atoms, 4×4×4 k-mesh, 6 steps): 6 s on 4 vCPUs (AMD EPYC).", "r²SCAN single point with band energies, 2 runs (10 atoms, 4×4×4 k-mesh): 5 s (bands at 81 k-points) and 5 s (bands at 25 k-points) on 4 vCPUs.", "Together these used 3.1 vCPU-minutes."]}}